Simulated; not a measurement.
{"formula": "VRuSb", "space_group": "F-43m", "property": "self-trapping of a carrier as a small polaron", "of": {"carrier": "electron"}, "method": {"name": "r²SCAN supercell at one k-point, searched from several distortions in PBEsol, with the carrier's self-interaction avoided by taking its energy from an orbital of the distorted, neutral cell and its forces from a run with a twentieth of it", "program": "VASP 6.6.1, with our DFT code for the permittivities", "known_error": "In 34 cases in oxides and halides, of which only three were free holes, it agreed with measurement on whether a carrier traps itself."}, "notes": ["A starting distortion around a single atom was calculated for V, and for no other element.", "The values leave out spin–orbit coupling."], "caution": "The crystal's structure or ground state is in some doubt; see the notes after the results.", "values": {"trapping_energy_eV": 0.0}, "structure": {"cell": {"a": 6.007}, "sites": [["V", "4a", 0, 0, 0], ["Ru", "4c", 0.25, 0.25, 0.25], ["Sb", "4b", 0.5, 0.5, 0.5]], "relaxed_in": "r²SCAN", "starting_structure": "a calculated one from the Materials Project"}, "ground_state": {"method": "r²SCAN", "program": "our DFT code", "energy_above_hull_meV_per_atom": 14, "magnetic_order": "none"}, "notes_on_the_results": {"notes": ["The supercell has 48 atoms, and its images lie 10.4 Å apart. In that cell, at one mean-value k-point, away from Γ, VASP relaxed one starting distortion with PBEsol, in which it never bound the electron, and then that one with r²SCAN. In r²SCAN, at that k-point, the undistorted cell's lowest empty orbital is 86% on V and 13% on Ru, counting only what lies within spheres about the atoms, which would miss much of it if it is s-like.", "No self-trapped electron was found. From the likeliest starting structure it spread too far to count as localised in both functionals, even when the forces that it exerts on the atoms were artificially increased. So the trapping energy is given as 0. A large polaron, wider than the cell, isn't ruled out.", "The remaining notes are on the crystal's structure and ground state.", "In r²SCAN, a gap as narrow as this crystal's is often half the real one, or less."]}, "run_times": {"this_property": ["Our DFT code, r²SCAN single point (3 atoms, 6×6×6 k-mesh): 3 s on 4 vCPUs (AMD EPYC).", "Our DFT code, r²SCAN DFPT Γ-point phonons, permittivity and Born charges with their ground state (3 atoms, 432 k-points, further k-points of its own for the field's response): 19 s on 4 vCPUs (AMD EPYC)."]}}